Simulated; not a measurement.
{"material": "amorphous Ga₀.₅Y₀.₅O₁.₂₉N₀.₁₄ on GaN", "family": "amorphous insulators on GaN and silicon carbide", "design": {"channel": "GaN", "host": "Ga", "guest": "Y", "share": 0.5, "nitrogen": 0.1}, "what": "one cell of amorphous Ga₀.₅Y₀.₅O₁.₂₉N₀.₁₄", "formula": "Ga23Y23N6O60", "method": "Quenched from the melt with the learned potential PET-MAD, which also gave the vibrations, and relaxed with its cell in r²SCAN (our DFT code). The gap with vibrations is from one snapshot, so its difference from the gap at rest is noisy. A gap is at Γ. It passes over one filled level for every 20 anions, and up to as many empty ones that are spread over fewer than ten atoms. The optical permittivity is from r²SCAN in VASP.", "check_against_measurements": {"summary": "Barriers for holes were compared with 18 photoemission values from three groups, mostly of simple oxides on GaN. A change of insulator within one group's values was 0.63 eV off, against 1.03 eV for predicting no change, but among the metal oxides alone it was hardly better than predicting no change. Barriers for electrons failed the same check (1.6 eV off, no better than no change), and oxynitrides, the interface's own dipole and the other properties are unchecked.", "properties": {"barrier for holes": {"bar": "missed, with an error in a change of 0.63 eV, where 0.5 was allowed and predicting no change gives 1.03", "least_change_taken_as_resolved": "0.65 eV"}}, "failed": {"barrier for electrons": "an error in a change of 1.63 eV, against a bar of 0.50 and 1.60 for predicting no change"}}, "known_limit": "Against 12 measured cases on GaN and SiC, ten of this method's conduction edges were within about 0.8 eV, as often high as low. MgO's was about 3 eV too low, and that of an oxide of Al and Ti 1.5 eV too high. So a change in the barrier for electrons between insulators was no better than predicting none.", "caveats": ["By our own rule, a cell is partly crystallised if its cations' strongest Bragg peak is over half a perfect crystal's. Glassy ones have 0.15 to 0.4 of it, and some lie between.", "The hybrid's gaps of these glasses can miss those of real films by about 2 eV either way. Silica's is 9.9 eV against a measured 8.9 (Afanas'ev and Stesmans, 2000), and MgO's barriers on GaN are 2.3 eV for holes and 0.1 for electrons, against a measured 1.2 and 2.8 (Supardan and colleagues, 2019)."], "quench_ps": 14.4, "partly_crystallised": false, "density_g_cm3": 5.023, "optical_permittivity_zz": 3.841, "gap_ev": {"r2scan": 2.495, "hse06": 3.408, "dielectric_dependent_pbe0": 4.225, "dielectric_dependent_pbe0_with_vibrations": 3.916}, "cations": {"Ga": {"anions_around": 4.174, "median_bond_angstrom": 1.872}, "Y": {"anions_around": 6.391, "median_bond_angstrom": 2.313}}, "largest_force_left_ev_angstrom": 0.022, "structure_from_learned_potential": {"lattice_angstrom": [[11.595, 0.0, 0.0], [0.0, 11.595, 0.0], [0.0, 0.0, 11.595]], "sites_fractional": [["O", 0.6785, 0.1889, 0.9165], ["Ga", 0.7316, 0.9482, 0.294], ["Ga", 0.8177, 0.5002, 0.469], ["Ga", 0.8323, 0.2593, 0.2941], ["Y", 0.4806, 0.3381, 0.9883], ["O", 0.9087, 0.1917, 0.0364], ["O", 0.8651, 0.999, 0.714], ["O", 0.6215, 0.3243, 0.1095], ["Y", 0.1385, 0.6974, 0.7436], ["N", 0.1316, 0.3035, 0.6662], ["O", 0.2736, 0.9239, 0.1215], ["Y", 0.2567, 0.2771, 0.8063], ["Ga", 0.4058, 0.581, 0.8504], ["O", 0.588, 0.9032, 0.3508], ["O", 0.9513, 0.5445, 0.3978], ["O", 0.6459, 0.0838, 0.7385], ["O", 0.1252, 0.132, 0.0481], ["O", 0.2521, 0.7028, 0.5824], ["O", 0.4749, 0.6809, 0.4716], ["Ga", 0.7893, 0.0967, 0.8331], ["Y", 0.8749, 0.5819, 0.2234], ["Y", 0.0095, 0.1315, 0.6574], ["Ga", 0.3913, 0.6108, 0.1305], ["Ga", 0.5945, 0.1761, 0.3448], ["O", 0.9885, 0.9464, 0.12], ["O", 0.3335, 0.4457, 0.9005], ["Y", 0.1395, 0.5684, 0.4541], ["O", 0.7414, 0.8703, 0.1561], ["O", 0.5917, 0.1323, 0.4983], ["Ga", 0.1139, 0.3006, 0.2801], ["O", 0.8612, 0.7493, 0.9738], ["Ga", 0.9941, 0.102, 0.1323], ["O", 0.0546, 0.5605, 0.6246], ["O", 0.7069, 0.5894, 0.1207], ["O", 0.8296, 0.3815, 0.1953], ["O", 0.4494, 0.2202, 0.8199], ["Y", 0.1888, 0.8766, 0.5264], ["N", 0.3898, 0.1789, 0.0637], ["Y", 0.808, 0.8312, 0.7887], ["O", 0.9092, 0.2158, 0.8115], ["Ga", 0.7638, 0.2945, 0.5726], ["O", 0.8498, 0.4257, 0.6196], ["Ga", 0.0325, 0.1979, 0.9243], ["Y", 0.3592, 0.816, 0.967], ["Y", 0.1624, 0.4898, 0.0208], ["O", 0.344, 0.9, 0.3982], ["O", 0.7814, 0.633, 0.5737], ["N", 0.8111, 0.8937, 0.4229], ["Y", 0.139, 0.7968, 0.1928], ["Ga", 0.2237, 0.3366, 0.5407], ["O", 0.4881, 0.8677, 0.8246], ["O", 0.2083, 0.1663, 0.294], ["O", 0.3163, 0.9964, 0.9031], ["O", 0.7341, 0.1256, 0.2836], ["O", 0.7141, 0.5765, 0.3638], ["Ga", 0.8594, 0.891, 0.0534], ["Y", 0.6948, 0.5145, 0.7483], ["O", 0.0247, 0.7617, 0.5044], ["O", 0.4728, 0.6482, 0.9909], ["O", 0.0891, 0.9227, 0.3395], ["O", 0.6751, 0.7001, 0.8382], ["O", 0.2913, 0.6923, 0.8452], ["N", 0.4932, 0.607, 0.7125], ["O", 0.4444, 0.7296, 0.2251], ["Y", 0.6602, 0.7438, 0.4578], ["O", 0.517, 0.9042, 0.0469], ["O", 0.1306, 0.8839, 0.718], ["Ga", 0.9516, 0.8352, 0.3795], ["Y", 0.4503, 0.938, 0.2193], ["Ga", 0.232, 0.9919, 0.7679], ["O", 0.6575, 0.8361, 0.6335], ["O", 0.1113, 0.0611, 0.5193], ["O", 0.9849, 0.1834, 0.2804], ["O", 0.9677, 0.744, 0.2503], ["O", 0.1941, 0.3758, 0.1723], ["O", 0.3462, 0.2293, 0.5126], ["Ga", 0.5566, 0.7595, 0.7374], ["Y", 0.4814, 0.3559, 0.5221], ["Ga", 0.9346, 0.6665, 0.596], ["Y", 0.646, 0.7366, 0.0293], ["O", 0.7855, 0.9642, 0.9304], ["O", 0.0704, 0.5688, 0.8676], ["O", 0.5289, 0.3244, 0.3423], ["Y", 0.3635, 0.2693, 0.2316], ["N", 0.63, 0.3439, 0.6467], ["O", 0.8451, 0.4863, 0.8757], ["O", 0.6185, 0.4035, 0.8778], ["O", 0.1048, 0.3389, 0.9087], ["O", 0.2457, 0.6616, 0.0873], ["O", 0.1249, 0.3734, 0.4158], ["Ga", 0.9307, 0.6061, 0.9414], ["Ga", 0.2722, 0.0716, 0.0458], ["Ga", 0.1033, 0.0768, 0.3672], ["Y", 0.7323, 0.0171, 0.5725], ["O", 0.9925, 0.5553, 0.0808], ["O", 0.4567, 0.1089, 0.3017], ["O", 0.3205, 0.9929, 0.638], ["O", 0.2209, 0.6992, 0.3379], ["N", 0.3232, 0.4708, 0.5254], ["O", 0.8504, 0.1672, 0.5545], ["Ga", 0.6023, 0.2508, 0.7752], ["Ga", 0.3834, 0.6073, 0.5889], ["O", 0.767, 0.3442, 0.4154], ["O", 0.1375, 0.1177, 0.812], ["Ga", 0.3711, 0.7415, 0.3697], ["Y", 0.6217, 0.4593, 0.2325], ["Y", 0.7729, 0.3377, 0.0029], ["Y", 1.0, 0.4228, 0.7482], ["Y", 0.4154, 0.0562, 0.4949], ["Y", 0.5191, 0.0414, 0.8988], ["O", 0.9405, 0.7193, 0.7453], ["O", 0.4328, 0.4613, 0.1576]]}, "structure_after_r2scan": {"lattice_angstrom": [[11.517, 0.141, 0.091], [0.141, 11.317, -0.139], [0.091, -0.139, 11.905]], "sites_fractional": [["O", 0.6817, 0.2034, 0.9159], ["Ga", 0.7281, 0.9439, 0.2989], ["Ga", 0.823, 0.499, 0.4665], ["Ga", 0.8293, 0.2587, 0.2989], ["Y", 0.4787, 0.3419, 0.9897], ["O", 0.91, 0.2047, 0.0342], ["O", 0.866, 0.9963, 0.7193], ["O", 0.6163, 0.3284, 0.1093], ["Y", 0.1361, 0.7044, 0.742], ["N", 0.1326, 0.3014, 0.6637], ["O", 0.2727, 0.9244, 0.121], ["Y", 0.259, 0.2797, 0.7988], ["Ga", 0.406, 0.5806, 0.8464], ["O", 0.5812, 0.9035, 0.3546], ["O", 0.9576, 0.5312, 0.3905], ["O", 0.6488, 0.0841, 0.7453], ["O", 0.1228, 0.1316, 0.0418], ["O", 0.2502, 0.7023, 0.5826], ["O", 0.4736, 0.6754, 0.4685], ["Ga", 0.7925, 0.1034, 0.8356], ["Y", 0.8739, 0.5774, 0.2255], ["Y", 0.0187, 0.1171, 0.6626], ["Ga", 0.3864, 0.6103, 0.1254], ["Ga", 0.5942, 0.174, 0.3467], ["O", 0.9798, 0.9511, 0.1234], ["O", 0.3303, 0.4481, 0.899], ["Y", 0.1416, 0.5651, 0.457], ["O", 0.7352, 0.8685, 0.1596], ["O", 0.5957, 0.1335, 0.4972], ["Ga", 0.1134, 0.3042, 0.2763], ["O", 0.8533, 0.7531, 0.9737], ["Ga", 0.9917, 0.1105, 0.1281], ["O", 0.0543, 0.5632, 0.625], ["O", 0.7081, 0.5797, 0.1152], ["O", 0.8179, 0.3807, 0.2042], ["O", 0.4501, 0.2205, 0.826], ["Y", 0.1888, 0.8769, 0.5225], ["N", 0.3979, 0.1724, 0.0664], ["Y", 0.7992, 0.8362, 0.7963], ["O", 0.9161, 0.2141, 0.8112], ["Ga", 0.7715, 0.2936, 0.5786], ["O", 0.8521, 0.4288, 0.6213], ["Ga", 0.0351, 0.2011, 0.9219], ["Y", 0.3587, 0.8175, 0.9673], ["Y", 0.1582, 0.4901, 0.0173], ["O", 0.3398, 0.896, 0.3915], ["O", 0.7845, 0.6353, 0.5655], ["N", 0.8066, 0.8909, 0.4246], ["Y", 0.1403, 0.7973, 0.1973], ["Ga", 0.2271, 0.3271, 0.541], ["O", 0.4904, 0.8731, 0.8296], ["O", 0.2087, 0.1632, 0.2816], ["O", 0.3157, 0.9968, 0.9036], ["O", 0.7349, 0.1228, 0.2838], ["O", 0.7173, 0.5775, 0.3607], ["Ga", 0.8502, 0.8984, 0.0567], ["Y", 0.6937, 0.5145, 0.7495], ["O", 0.0248, 0.7604, 0.5014], ["O", 0.47, 0.6433, 0.9887], ["O", 0.0852, 0.9228, 0.341], ["O", 0.6709, 0.7003, 0.8375], ["O", 0.29, 0.699, 0.8412], ["N", 0.4921, 0.6084, 0.7099], ["O", 0.4471, 0.7231, 0.223], ["Y", 0.6577, 0.7433, 0.4603], ["O", 0.5171, 0.8977, 0.0485], ["O", 0.1267, 0.8974, 0.7084], ["Ga", 0.9506, 0.8324, 0.3801], ["Y", 0.4484, 0.9365, 0.2173], ["Ga", 0.2437, 0.9888, 0.7649], ["O", 0.6527, 0.8372, 0.6335], ["O", 0.1194, 0.0684, 0.5124], ["O", 0.9846, 0.1885, 0.2777], ["O", 0.9701, 0.7396, 0.2514], ["O", 0.1868, 0.3778, 0.1667], ["O", 0.3525, 0.216, 0.5199], ["Ga", 0.5538, 0.7618, 0.7369], ["Y", 0.488, 0.3434, 0.5256], ["Ga", 0.9336, 0.6733, 0.5977], ["Y", 0.6444, 0.7308, 0.0278], ["O", 0.7792, 0.9741, 0.9369], ["O", 0.0677, 0.5792, 0.8681], ["O", 0.5297, 0.3273, 0.3437], ["Y", 0.3659, 0.2694, 0.2292], ["N", 0.6328, 0.3413, 0.6518], ["O", 0.8422, 0.4874, 0.8728], ["O", 0.6083, 0.4167, 0.8785], ["O", 0.1062, 0.3431, 0.9025], ["O", 0.2412, 0.6638, 0.0838], ["O", 0.1437, 0.3682, 0.4117], ["Ga", 0.9258, 0.6059, 0.9432], ["Ga", 0.273, 0.0744, 0.0454], ["Ga", 0.1078, 0.0798, 0.3644], ["Y", 0.736, 0.0178, 0.5796], ["O", 0.9806, 0.5438, 0.0754], ["O", 0.4569, 0.1083, 0.3042], ["O", 0.3292, 0.9798, 0.6338], ["O", 0.2228, 0.69, 0.3366], ["N", 0.3274, 0.4625, 0.5351], ["O", 0.8597, 0.161, 0.5614], ["Ga", 0.602, 0.2543, 0.7788], ["Ga", 0.3847, 0.6056, 0.5885], ["O", 0.7712, 0.3409, 0.4257], ["O", 0.1462, 0.1197, 0.8105], ["Ga", 0.3727, 0.7332, 0.3652], ["Y", 0.6143, 0.4649, 0.2344], ["Y", 0.7703, 0.3535, 0.01], ["Y", 0.9995, 0.4249, 0.7458], ["Y", 0.4257, 0.0403, 0.4922], ["Y", 0.524, 0.0443, 0.9091], ["O", 0.9375, 0.7303, 0.7416], ["O", 0.4253, 0.459, 0.158]]}, "run_times": ["r²SCAN and HSE06 on the channel's crystal in our DFT code (4 atoms): 11 s on 16 vCPUs (Intel Xeon).", "melt, quench and vibrations of the glass with PET-MAD, 6 runs (112 atoms): 2,056 to 2,208 s each on 4 vCPUs (AMD EPYC).", "r²SCAN relaxation of the glass in our DFT code, 6 runs (112 atoms): 217 to 766 s each on 16 vCPUs (Intel Xeon).", "levels of the glass in our DFT code, once with HSE06 and twice with dielectric-dependent PBE0, 6 runs (112 atoms): 439 to 732 s each on 16 vCPUs (Intel Xeon).", "melt and quench of the insulator on the channel with PET-MAD, 10 runs (293 atoms): 1,426 to 2,333 s each on 16 vCPUs (AMD EPYC).", "r²SCAN relaxation of the stack in our DFT code, 10 runs (383 atoms): 389 to 829 s each on 16 vCPUs (Intel Xeon)."]}